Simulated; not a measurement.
{"formula": "Sc2HfNbN4", "space_group": "P2/m", "property": "plasma frequency and Fermi velocity", "method": {"name": "r²SCAN", "program": "The DFT code and BoltzTraP2 26.3.1", "known_error": "In our tests on 28 metals, its plasma frequencies missed the measured ones by 13% in the median and were mostly too high, most of all in the magnets Fe and FeSn, at 1.7 and 2.6 times the measured."}, "notes": ["BoltzTraP2 interpolated the bands from 1688 irreducible k-points. The sums over the Fermi surface are at 300 K, without spin–orbit coupling. The plasma frequency is Drude's, unscreened. All electrons are taken to have one mean free path λ, which isn't calculated. Correlations that make electrons heavier are left out."], "structure": {"cell": {"a": 5.468, "b": 3.15, "c": 5.504, "beta": 109.3}, "sites": [["Sc", "1a", 0, 0, 0], ["Sc", "1e", 0.5, 0.5, 0], ["Hf", "1f", 0, 0.5, 0.5], ["Nb", "1g", 0.5, 0, 0.5], ["N", "2m", 0.2476, 0, 0.7469], ["N", "2n", 0.2497, 0.5, 0.2517]], "relaxed_in": "r²SCAN", "starting_structure": "a calculated one from the Alexandria database"}, "values": {"plasma_frequency_eV": 5.64, "rms_fermi_velocity_1e5_m_per_s": 6.69, "resistivity_times_mean_free_path_1e-16_ohm_m2": 11.0, "lowest_plasma_frequency_eV": 4.94, "highest_plasma_frequency_eV": 6.22, "resistivity_times_mean_free_path_along_best_axis_1e-16_ohm_m2": 9.54, "resistivity_times_mean_free_path_along_worst_axis_1e-16_ohm_m2": 13.9}, "ground_state": {"method": "r²SCAN", "program": "dft", "energy_above_hull_meV_per_atom": 76, "magnetic_order": "none"}, "notes_on_the_results": {"notes": ["The plasma frequency is 6.22 eV along b, 5.68 at 16° from a and 4.94 at 16° from the normal to the ab plane, with a root mean square of 5.64. On their own k-mesh, these sums have 0.30 states per eV and atom at the Fermi level.", "The resistivity times λ is 9.54 × 10⁻¹⁶ Ω m² along b, 10.4 at 18° from a and 13.9 at 18° from the normal to the ab plane, with a harmonic mean of 11.0."]}, "run_times": {"this_property": ["r²SCAN single point with band energies, 5 runs (8 atoms, 480 k-points): from 7 s (bands at 241 k-points) to 11 s (bands at 1,688 k-points) on 16 vCPUs (AMD EPYC), summing to 49 s.", "BoltzTraP2, band interpolation and Boltzmann transport, 3 runs (8 atoms, 4 bands): from 7 s (241 irreducible k-points) to 16 s (1,688 irreducible k-points) on 4 vCPUs (AMD EPYC), summing to 31 s.", "Together these used 15 vCPU-minutes."]}}